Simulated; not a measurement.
{"formula": "BaGeS2", "space_group": "Pmc2_1", "property": "spin–orbit splittings at the band edges", "method": {"name": "r²SCAN with spin–orbit coupling", "program": "dft", "known_error": "In our tests on 11 semiconductors with no atom heavier than tellurium, r²SCAN's split-off energies were typically 5% under the measured ones (in Carrier and Wei, arXiv:cond-mat/0403409), while its gaps are usually too narrow, and its spin splittings have had only one test against measurement (Sakano et al., arXiv:1205.3005)."}, "notes": ["The bands, and so the gap, were made self-consistent with spin–orbit coupling, with no atom moved.", "Coordinates of k are in the reciprocal axes of the conventional cell.", "The remaining notes are on the crystal's structure and ground state.", "The gap in r²SCAN+rVV10 is typically 20 to 30% too narrow, by our tests."], "structure": {"cell": {"a": 4.142, "b": 4.409, "c": 11.375}, "sites": [["Ba", "2a", 0, 0.1956, 0], ["Ge", "2b", 0.5, 0.3881, 0.2334], ["S", "2a", 0, 0.2873, 0.7174], ["S", "2b", 0.5, 0.3089, 0.4294]], "relaxed_in": "r²SCAN+rVV10", "starting_structure": "a calculated one from the Open Quantum Materials Database"}, "values": {"r²SCAN_gap_without_the_coupling_eV": 1.22, "r²SCAN_gap_with_the_coupling_eV": 1.21, "valence_top_at": "near k = (0.11, 0.5, 0)", "conduction_bottom_at": "near k = (0.01, 0.5, 0)", "valence_spin_splitting_meV": 7, "conduction_spin_splitting_meV": 4, "conduction_spin_splitting_coefficient_α_eV_Å": 0.14}, "ground_state": {"method": "r²SCAN+rVV10", "program": "dft", "energy_above_hull_meV_per_atom": 119, "magnetic_order": "none"}, "notes_on_the_results": {"notes": ["Without the coupling, neither edge is a threefold level that lies clear of the other bands, so no split-off energy is given.", "Spins at the valence edge: the band's two branches lie 7.3 meV apart. The edge lies 0.166 Å⁻¹ from the zone-boundary point k = (0, 0.5, 0), where time reversal makes them meet, and 109 meV higher than the band there. That is more than the splitting, so the edge has been moved by something else, and no linear coefficient describes it. Close to that point the band's branches part by 2αk, with α of 0.26 eV Å along [0 1 0] and next to nothing across it, which doesn't count as the edge's.", "Spins at the conduction edge: the band's two branches lie 4.3 meV apart. The edge lies 0.016 Å⁻¹ from the zone-boundary point k = (0, 0.5, 0), where time reversal makes them meet, and under 1 meV lower than the band there. Near that point they part by 2αk, with a linear coefficient α of 0.14 eV Å along [1 0 0], 0.06 along [0 1 0], and next to nothing at right angles to both. The spins turn the opposite way to k as k goes round the point, in Dresselhaus's pattern. Their component along any one axis makes up at most 84% of their squared length, with each direction of k weighted by its splitting squared. Rashba's pattern makes up 13% of the spins' squared length, with the same weights.", "The remaining notes are on the crystal's structure and ground state.", "Another structure of this formula, one built by analogy with a form of BaSnS₂, in space group P2_1/c, lies 18 meV per atom below the crystal."]}, "run_times": {"this_property": ["r²SCAN single point, 2 runs (8 atoms): 12 s (50 k-points) and 16 s (196 k-points) on 4 vCPUs.", "r²SCAN single point with band energies, 2 runs (8 atoms, 50 k-points): 13 s (bands at 35 k-points) and 20 s (bands at 92 k-points) on 4 vCPUs (AMD EPYC).", "r²SCAN+SOC single point with band energies (8 atoms, 50 k-points, with a search for the band edges over many further k-points): 27 s on 16 vCPUs (AMD EPYC).", "Together these used 11 vCPU-minutes."]}}